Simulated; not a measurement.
{"formula": "CePd2Ga2", "space_group": "P4/nmm", "property": "a calculation that gave no result", "of": {"calculation": "a slab", "settings": {"faces": 3, "most_electrons": 2100, "hybrid_electrons": 1200, "states": true, "thickness": 12, "hybrid": false}, "face": "(1 1 2)"}, "method": {"name": "a slab, for the crystal as relaxed in r²SCAN", "program": "dft"}, "notes": ["The remaining notes are on the crystal's structure and ground state.", "r²SCAN leaves the 4f electron of trivalent Ce at the Fermi level, which can make an insulator a metal. A partly filled 4f shell has several states in r²SCAN, and a calculation can end in one that is up to 0.1 eV per atom above the lowest.", "r²SCAN can give a metal moments that are too large, or that the real one lacks, and can choose the wrong order."], "caution": "Some of these results are doubtful; see the notes after them.", "structure": {"origin_choice": 2, "cell": {"a": 4.349, "c": 10.18}, "sites": [["Ce", "2c", 0.25, 0.25, 0.2525], ["Pd", "2a", 0.75, 0.25, 0], ["Pd", "2c", 0.25, 0.25, 0.63], ["Ga", "2b", 0.75, 0.25, 0.5], ["Ga", "2c", 0.25, 0.25, 0.8742]], "relaxed_in": "r²SCAN", "starting_structure": "a calculated one from the Materials Project"}, "ground_state": {"method": "r²SCAN", "program": "dft", "energy_above_hull_meV_per_atom": 7, "magnetic_order": "antiferromagnetic", "kind_of_order_is_decided_in_this_method": false}, "notes_on_the_results": {"notes": ["Those differ slightly, which adds to the error of any difference between the runs, and can by itself fail a check.", "The slab of (1 1 2) gave no values. A run needed more time or memory than it was given.", "The remaining notes are on the crystal's structure and ground state.", "The crystal lies 7 meV per atom above another structure of this formula, one from the Materials Project in space group P4/nmm, which starts out like this one and relaxes to a lower minimum.", "The magnetic order is undecided, since the lowest states are too close to rank with confidence."]}, "run_times": {"this_calculation": ["The learned potential PET-OMat, first guess at the structure, which DFT may not use (20 atoms): 7 s on 4 vCPUs (AMD EPYC).", "The learned potential PET-OMat, screening and relaxations of candidate slabs, 3 runs (at most 96 atoms): from 41 s (1 face) to 2.7 min (9 faces) on 16 vCPUs, summing to 4.3 min.", "r²SCAN relaxation in a fixed cell, with its SCF unconverged (80 atoms, 12 k-points, spin-polarised, cell with vacuum): 38 min on 32 vCPUs (Intel Xeon).", "r²SCAN relaxation in a fixed cell, with its SCF unconverged (40 atoms, 36 k-points, spin-polarised, cell with vacuum): 41 min on 16 vCPUs (Intel Xeon).", "r²SCAN relaxation in a fixed cell, out of memory (80 atoms, 12 k-points, spin-polarised, cell with vacuum): 7 s on 32 vCPUs (Intel Xeon).", "r²SCAN relaxation in a fixed cell, 2 runs (spin-polarised, cell with vacuum): 2.4 h (40 atoms, 36 k-points, 4 steps) and 2.5 h (80 atoms, 12 k-points, 7 steps) on 32 vCPUs (Intel Xeon).", "r²SCAN relaxation in a fixed cell, 2 runs (spin-polarised, cell with vacuum): 9.4 min (20 atoms, 81 k-points, 4 steps) and 88 min (60 atoms, 18 k-points, 7 steps) on 16 vCPUs (Intel Xeon).", "r²SCAN single point, with its SCF unconverged, 2 runs (80 atoms, 27 k-points, spin-polarised, cell with vacuum): 2.0 to 2.8 h each on 32 vCPUs (Intel Xeon).", "r²SCAN single point, with its SCF unconverged (40 atoms, 81 k-points, spin-polarised, cell with vacuum): 76 min on 16 vCPUs (Intel Xeon).", "r²SCAN single point, out of memory (80 atoms, 27 k-points, spin-polarised, cell with vacuum): 4 s on 32 vCPUs (Intel Xeon).", "r²SCAN single point, 4 runs (spin-polarised): from 1.8 min (20 atoms, 676 k-points) to 83 min (20 atoms, 169 k-points, cell with vacuum) on 16 vCPUs, summing to 1.7 h.", "r²SCAN single point (40 atoms, 81 k-points, spin-polarised, cell with vacuum): 2.8 h on 32 vCPUs (Intel Xeon).", "r²SCAN single point (60 atoms, 39 k-points, spin-polarised, cell with vacuum): 4.5 min on 16 vCPUs (Intel Xeon).", "Together these used 508 vCPU-hours."]}}